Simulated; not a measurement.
{"material": "amorphous Zr₆₇Si₃₃ oxide", "nominal_atomic_percent": {"O": 66.67, "Si": 11.0, "Zr": 22.33}, "how_its_cells_were_made": "The learned potential PET-MAD-S 1.6 cooled 6 melts of about 100 atoms (starting temperature 3700 to 4200 K) at 80 to 93 K/ps, with its pressure corrected to DFT's, to 45% of their starting temperature, and then to 300 K in a few ps. VASP, in r²SCAN+rVV10 without spin, then relaxed each glass's atoms and volume at 0 K. Springs kept the hot anions from pairing. So fast a quench leaves more disorder than a real glass has, and the composition may really crystallise or unmix.", "cells": 6, "density": {"method": "The volume that VASP's r²SCAN+rVV10 gave after the learned potential's quench.", "known_error": "It was 4% from the measured density (root mean square) in 45 oxide glasses and dense films.", "g_per_cm3": 4.39}, "thermal_conductivity": {"method": "Calculated by the harmonic theory of Allen and Feldman, in r²SCAN+rVV10 without spin, by our plane-wave PAW DFT code. That relaxed each cell's atoms again at its volume, to 0.003 eV/Å, and found its force constants by perturbation theory, at 500 eV and Γ. They were interpolated to 4×4×4 wavevectors, with the long-ranged forces of the Born charges. A mode's diffusivity sums its couplings to the others by the heat flux, and we gave that sum's delta function a Gaussian's standard deviation of 1.2 to 1.3 meV, which is four spacings of the lower half of the modes. The modes have Bose–Einstein statistics, and the structure is frozen at every temperature. Anharmonicity, the long free paths of sound waves, any electrons' heat and a film's interfaces are left out.", "known_error": "It usually reads low, and it failed its check on films. For about 55 bulk oxide glasses at room temperature, it gave a median 0.8 of the measured value, and 0.65 to 1.1 for eight in ten. About a quarter of those were measured as diffusivities, which we multiplied by our own heat capacities. For 19 oxide and nitride films the median was 0.8 too, but that range was 0.5 to 1.6, and it predicted the changes between one laboratory's films no better than assuming none. In–Zn and In–Ga–Zn oxides read 0.45 to 0.75, and no oxide of Hf or Zr could be checked. Other temperatures are nearly unchecked, and the cold values can be much lower still, as Si₃N₄'s was at 100 K.", "numerical_tests": "In tests on three to fourteen oxide cells each, other k-points, a higher cutoff or HSE06 moved the value at 300 K by under 2%. Twice the atoms moved Al₂O₃'s by 2%, and SiO₂'s by −1 ± 8%. VASP's force constants, with our own sum, agreed within 3% in two cells.", "cautions": ["Some of these results are doubtful; see the notes after them."], "at_300_k_w_per_m_k": 0.854, "its_standard_error_over_the_cells": 0.02, "by_cell_at_300_k_w_per_m_k": {"1": 0.841, "2": 0.812, "3": 0.9, "4": 0.812, "5": 0.86, "6": 0.899}, "thermal_diffusivity_at_300_k_mm2_per_s": 0.38, "by_temperature_w_per_m_k": {"100 K": 0.428, "150 K": 0.594, "200 K": 0.711, "250 K": 0.794, "300 K": 0.854, "400 K": 0.931, "500 K": 0.975, "600 K": 1.0}, "notes_on_the_results": {"cautions": ["In cell 5, some interpolated modes away from Γ are imaginary, and are left out."]}}, "minimum_thermal_conductivity": {"method": "Cahill and Pohl's formula, for comparison, with the speeds of sound from Voigt's averages of VASP's r²SCAN+rVV10 elastic constants. For those a learned potential proposed how the ions follow a strain.", "known_error": "For about 75 oxides and nitrides, the value at 300 K was a median 1.0 times the measured one, and 0.7 to 1.6 for eight in ten. Such cells' Young's moduli average about a fifth under the measured ones, so the speeds are probably a tenth low.", "longitudinal_and_transverse_speeds_km_per_s": [5.54, 3.05], "at_300_k_w_per_m_k": 1.0, "at_high_temperature_w_per_m_k": 1.2}, "thermodynamics": {"method": "Our harmonic sums over the same r²SCAN+rVV10 modes of our DFT code, at constant volume.", "known_error": "They weren't checked against measurements. They leave out anharmonicity, expansion, the glass transition and the configurational entropy.", "heat_capacity_j_per_g_k": {"100 K": 0.195, "150 K": 0.306, "200 K": 0.394, "250 K": 0.461, "300 K": 0.513, "400 K": 0.583, "500 K": 0.626, "600 K": 0.654}, "vibrational_entropy_at_300_k_j_per_k_and_mole_of_atoms": 17.3, "zero_point_energy_mev_per_atom": 80.0}, "vibrations": {"method": "Our sums over the same harmonic r²SCAN+rVV10 modes and Allen–Feldman diffusivities of our DFT code, with the cells pooled. A participation ratio is 1 where all atoms share a mode's energy equally.", "known_error": "They weren't checked against measurements. In four cells of various glasses, VASP's wavenumbers agreed within about 5 cm⁻¹ (root mean square). So small a cell describes the lowest band poorly, and overstates a localised mode's participation ratio.", "columns": ["per cent of the modes", "their mean diffusivity in mm²/s", "per cent of the conductivity at 300 K", "their mean participation ratio at Γ", "per cent of the infrared intensity at Γ, by the Born charges of every cell"], "by_wavenumber_per_cm": {"0 to 100": [6.2, 0.769, 17.8, 0.3, 0.8], "100 to 200": [16.1, 0.49, 28.3, 0.37, 4.0], "200 to 300": [16.8, 0.376, 21.1, 0.43, 10.4], "300 to 400": [14.4, 0.281, 12.1, 0.4, 17.5], "400 to 500": [12.7, 0.28, 9.2, 0.36, 16.9], "500 to 600": [10.8, 0.261, 6.1, 0.32, 12.2], "600 to 700": [6.0, 0.28, 3.0, 0.23, 6.5], "700 to 800": [3.9, 0.127, 0.7, 0.13, 5.1], "800 to 900": [4.1, 0.114, 0.5, 0.09, 7.8], "900 to 1000": [5.4, 0.176, 0.8, 0.13, 10.1], "1000 to 1100": [2.8, 0.199, 0.4, 0.09, 6.8], "1100 to 1200": [0.8, 0.126, 0.1, 0.03, 1.7], "1200 to 1300": [0.1, 0.028, 0.0, 0.02, 0.3]}}, "dielectric_response": {"method": "Perturbation theory in r²SCAN+rVV10 by our DFT code, on a shifted 2×2×2 mesh, with the ions' part from the harmonic modes at Γ. One soft mode can dominate that part in a cell, so these are medians over every cell.", "known_error": "These weren't themselves checked against measurements. In 356 oxide cells both constants were a median 2% above those of a method in VASP, whose static constant erred by about 25% against measured oxides. That one was 1.6 to 1.8 times too high for five of nine films with much La or Zr, and only 0.4 to 0.6 of the four highest measured constants, those of Nb₂O₅, SrTa₂O₆, LaLuO₃ and a bismuth borate.", "electronic_dielectric_constant": 3.78, "static_dielectric_constant": 16.5, "mean_born_charges_e": {"O": -2.25, "Si": 3.55, "Zr": 4.96}}, "run_times": ["r²SCAN+rVV10 relaxation, perturbation theory with a field and Allen–Feldman sums in our DFT code, 6 runs (99 to 102 atoms): 435 to 596 s each on 16 vCPUs (AMD EPYC)."]}